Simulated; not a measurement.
{"formula": "Y2AuSi3", "space_group": "Fmmm", "property": "plasma frequency and Fermi velocity", "method": {"name": "r²SCAN", "program": "The DFT code and BoltzTraP2 26.3.1", "known_error": "In our tests on 28 metals, its plasma frequencies missed the measured ones by 13% in the median and were mostly too high, most of all in the magnets Fe and FeSn, at 1.7 and 2.6 times the measured."}, "notes": ["BoltzTraP2 interpolated the bands from 3154 irreducible k-points. The sums over the Fermi surface are at 300 K, without spin–orbit coupling. The plasma frequency is Drude's, unscreened. All electrons are taken to have one mean free path λ, which isn't calculated. Correlations that make electrons heavier are left out."], "structure": {"cell": {"a": 8.143, "b": 8.267, "c": 14.129}, "sites": [["Y", "8f", 0.25, 0.25, 0.25], ["Y", "8h", 0, 0.2433, 0], ["Au", "8i", 0, 0, 0.3331], ["Si", "8i", 0, 0, 0.1639], ["Si", "16n", 0.247, 0, 0.082]], "relaxed_in": "r²SCAN", "starting_structure": "a calculated one from the Open Quantum Materials Database"}, "values": {"plasma_frequency_eV": 2.91, "rms_fermi_velocity_1e5_m_per_s": 4.43, "resistivity_times_mean_free_path_1e-16_ohm_m2": 27.8, "lowest_plasma_frequency_eV": 2.81, "highest_plasma_frequency_eV": 3.0, "resistivity_times_mean_free_path_along_best_axis_1e-16_ohm_m2": 25.0, "resistivity_times_mean_free_path_along_worst_axis_1e-16_ohm_m2": 30.2}, "ground_state": {"method": "r²SCAN", "program": "dft", "energy_above_hull_meV_per_atom": 0, "magnetic_order": "none"}, "notes_on_the_results": {"notes": ["The plasma frequency is 3.00 eV along a, 2.93 along c and 2.81 along b, with a root mean square of 2.91. On their own k-mesh, these sums have 0.33 states per eV and atom at the Fermi level.", "The resistivity times λ is 25.0 × 10⁻¹⁶ Ω m² along a, 28.7 along c and 30.2 along b, with a harmonic mean of 27.8."]}, "run_times": {"this_property": ["r²SCAN single point with band energies, 10 runs (12 atoms, 180 k-points): from 10 s (bands at 71 k-points) to 76 s (bands at 1,577 k-points) on 16 vCPUs (AMD EPYC), summing to 5.1 min.", "BoltzTraP2, band interpolation and Boltzmann transport, 5 runs (12 atoms, 5 bands): from 4 s (71 irreducible k-points) to 81 s (3,154 irreducible k-points) on 4 vCPUs (AMD EPYC), summing to 1.8 min.", "Together these used 88 vCPU-minutes."]}}